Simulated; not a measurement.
{"formula": "NiMnP2O7", "space_group": "C2", "property": "piezoelectric response", "method": {"name": "r²SCAN+U (U = 2.4 eV on Ni and 1.7 eV on Mn), from the Berry phases and stresses of strained cells, the Born charges and the vibrations at Γ, at 0 K, with those charges from Berry phases, and with the electronic permittivity in HSE06, in its magnetic order", "program": "dft", "known_error": "In our tests of r²SCAN on three crystals like wurtzite, d₃₃ was 2 to 20% from the measured one, and a soft crystal's coefficients, or those whose electrons' and atoms' parts largely cancel, can be much further off; none of those tests was on a magnet."}, "notes": ["Perturbation theory here doesn't take r²SCAN with spin, so the electronic permittivity, on which k² and g rest in part, is HSE06's. In our tests HSE06's electronic permittivity was 5% below the measured one in MnO, and 7 to 25% below PBEsol+U's in four oxides.", "The coefficients are the independent ones of one domain, in Voigt's notation, with x along a and y in the plane of a and b. e is for a held strain, and d for a free crystal. Both change sign in the inverted crystal.", "The remaining notes are on the crystal's structure and ground state.", "In our tests on oxides, the gap in r²SCAN with a U missed measured ones by 0.5 eV on average, and was about as often too wide as too narrow.", "r²SCAN+U can choose the wrong magnetic order, or give one to a crystal that really has none."], "caution": "Some of these results are doubtful; see the notes after them.", "values": {"largest_longitudinal_e_C_per_m2": 0.58, "largest_longitudinal_d_pC_per_N": 11.0, "largest_shear_d_pC_per_N": 29.4, "size_of_hydrostatic_d_pC_per_N": 1.2, "largest_longitudinal_g_mV_m_per_N": 103, "largest_thickness_coupling_k2_percent": 2.0, "largest_shear_thickness_coupling_k2_percent": 19.1, "largest_clamped_film_e31f_C_per_m2": 1.77, "largest_harvesting_figure_GPa": 23.8, "e_C_per_m2": {"e14": 0.51, "e16": 0.87, "e21": -0.2, "e22": -0.07, "e23": -0.16, "e25": 0.1, "e34": -0.52, "e36": -0.48}, "d_pC_per_N": {"d14": 5.6, "d16": 28.7, "d21": -0.6, "d22": 0.0, "d23": -0.5, "d25": 1.5, "d34": -5.9, "d36": -15.8}, "elastic_constants_GPa": {"C11": 243, "C12": 72.3, "C13": 101, "C22": 211, "C23": 120, "C33": 214, "C44": 84.9, "C55": 73.2, "C66": 30.2, "C15": 5.5, "C25": 25.3, "C35": 16.0, "C46": 1.0}}, "structure": {"cell": {"a": 6.536, "b": 8.378, "c": 4.507, "beta": 102.61}, "sites": [["Ni", "2a", 0, 0, 0], ["Mn", "2a", 0, 0.3781, 0], ["P", "4c", 0.2157, 0.6757, 0.4094], ["O", "2b", 0, 0.6331, 0.5], ["O", "4c", 0.1265, 0.1837, 0.2872], ["O", "4c", 0.2023, 0.8316, 0.2365], ["O", "4c", 0.2461, 0.5313, 0.2155]], "relaxed_in": "r²SCAN+U (U = 2.4 eV on Ni and 1.7 eV on Mn)", "starting_structure": "a calculated one from the Materials Project"}, "ground_state": {"method": "r²SCAN+U", "program": "dft", "energy_above_hull_meV_per_atom": 0, "magnetic_order": "antiferromagnetic"}, "notes_on_the_results": {"notes": ["The longitudinal e is largest in size along (x, y, z) = (0.82, 0.56, 0.04), at +0.58 C/m². Of that, +0.11 comes from the electrons with the atoms held, and +0.47 from the atoms' shifts, which follow the vibration at 84 cm⁻¹ (76% Mn and 15% O, by kinetic energy).", "A plate's most nearly longitudinal thickness vibration has a coupling k² of up to 2.0%, with the plate's normal along (x, y, z) = (0.74, 0.68, 0.05). Along it, the static permittivity with the cell held is 9.5, and the stiffness against stretching is 184 GPa. A shear thickness vibration's k² is up to 19.1%, with the normal along (x, y, z) = (1.00, 0.00, 0.07). Its motion is along (x, y, z) = (0.00, 1.00, 0.00), with an e of 0.87 C/m² in size and a stiffness at zero field of 30.6 GPa. The static permittivity along that normal is 11.8.", "In a film that its substrate holds in the plane, the transverse coefficient e₃₁,f, which is the charge on its faces for a stretch in the plane, is up to 1.77 C/m² in size, with the film's normal along (x, y, z) = (−0.91, 0.30, 0.30). With that normal, e₃₁,f is −1.77 C/m² for a stretch along (x, y, z) = (0.42, 0.74, 0.53), against +0.28 for one across that. Of the −1.77, −0.20 comes from the electrons with the atoms held, and −1.57 from the atoms' shifts, to which the vibration at 84 cm⁻¹ (76% Mn and 15% O, by kinetic energy) gives −1.48. The harvesting figure e₃₁,f²/ε is up to 23.8 GPa, with the normal along (x, y, z) = (−0.90, 0.36, 0.25), where e₃₁,f is 1.75 C/m² in size and the film's relative permittivity is 14.5.", "In size, the largest longitudinal d is 11.0 pC/N, along (x, y, z) = (0.81, 0.58, −0.10). The largest voltage coefficient g of a plate with electrodes on its faces, which is d over the free crystal's permittivity, both along its normal, is 103 mV m/N, along (x, y, z) = (0.74, 0.66, 0.10). The largest shear coefficient of any cut is 29.4 pC/N in size, with the field along (x, y, z) = (−0.99, 0.00, 0.14), and the shear in a plane that contains the field. The hydrostatic coefficient, which is the polarisation that an equal pressure on all sides gives, is 1.2 pC/N in size. For a field along the polar axis, in whichever sense gives the larger result, the least of the three principal strain coefficients is −0.2 pC/N. That is no further from zero than its error of 0.8 pC/N, so its sign isn't settled.", "For comparison, the crystal was relaxed again and calculated wholly in PBEsol, with a U of 3.9 eV on Mn and 6.2 eV on Ni. Its volume there is 0.2% larger. Its gap on the k-mesh is then 3.56 eV. That gives a largest longitudinal e of 0.60 C/m² and d of 12.1 pC/N. That relaxation, and any run in PBEsol with phonons or Berry phases, count in this record's times, but not in its values."]}, "run_times": {"this_property": ["r²SCAN+U finite-difference Γ-point phonons with their ground state (22 atoms, 40 k-points, spin-polarised): 17 s on one H100 GPU.", "r²SCAN+U single point with Berry-phase polarisation, 43 runs (22 atoms, spin-polarised): from 17 s to 4.3 min (both of those: 60 k-points) on 4 vCPUs, summing to 51 min.", "HSE06 single point (22 atoms, 12 k-points, spin-polarised): 20 s on 16 vCPUs (AMD EPYC).", "HSE06 DFPT permittivity and Born charges with their ground state (22 atoms, 12 k-points, further k-points of its own for the field's response, spin-polarised): 4.8 min on 16 vCPUs (AMD EPYC).", "PBEsol+U single point (22 atoms, 40 k-points, spin-polarised): 21 s on 4 vCPUs (AMD EPYC).", "PBEsol+U single point (22 atoms, 144 k-points, spin-polarised): 19 s on 16 vCPUs (AMD EPYC).", "PBEsol+U relaxation (22 atoms, 40 k-points, spin-polarised, 6 steps): 16 s on 16 vCPUs (AMD EPYC).", "PBEsol+U single point with band energies, 3 runs (22 atoms, 144 k-points, spin-polarised): from 25 s (bands at 20 k-points) to 35 s (bands at 110 k-points) on 16 vCPUs (AMD EPYC), summing to 86 s.", "PBEsol+U DFPT Γ-point phonons, permittivity and Born charges with their ground state (22 atoms, 40 k-points, further k-points of its own for the field's response, spin-polarised): 7.2 min on 4 vCPUs (Intel Xeon Platinum 8488C).", "PBEsol+U single point with Berry-phase polarisation, 6 runs (22 atoms, 72 k-points, spin-polarised): 14 to 37 s each on 4 vCPUs (Intel Xeon), summing to 2.7 min.", "PBEsol+U single point with Berry-phase polarisation, 3 runs (22 atoms, 72 k-points, spin-polarised): 9 to 11 s each on 16 vCPUs, summing to 29 s.", "Together these used 6.1 vCPU-hours and 17 s of an H100."]}}